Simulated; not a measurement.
{"formula": "Mg4Mo2O9", "space_group": "C2/c", "property": "electronic permittivity and Born charges", "method": {"name": "HSE06 perturbation theory, with the ions held, on the structure from r²SCAN+U (U = 2.7 eV on Mo), in its magnetic order", "program": "dft", "known_error": "In our tests of HSE06 on 15 magnetic insulators, beside four in which it gave no value or didn't finish, the electronic permittivity was typically 6% from the measured one, and no crystal's mean error was much over 10%, except in two compounds of Eu, whose values were 20 and 51% too high, but no tested crystal had a moment on a 4d or 5d metal."}, "notes": ["The indices and the reflectance, at normal incidence, hold well below the gap and above the vibrations, and the polarisability is by Clausius and Mossotti's relation. A single permittivity is a mean over directions, and the single index and the reflectance follow from the mean electronic permittivity. The principal indices are listed lowest first, and the birefringence is their spread.", "Tensors have x along a and y in the plane of a and b, and a Born tensor is that of the atom at its site's listed position, with a row for each direction of the field. An element's sites are numbered in the structure's order.", "The structure's stability wasn't tested in HSE06.", "The remaining notes are on the crystal's structure and ground state.", "The gap in r²SCAN+U may be too narrow, but a U on Mo or W can also open a gap in a crystal that is really a metal.", "r²SCAN+U can choose the wrong magnetic order, or give one to a crystal that really has none.", "A U can give moments to a compound with one d electron that really has none, as it does the metal SrVO₃, and VO₂, whose ions really pair."], "caution": "Some of these results are doubtful; see the notes after them.", "structure": {"cell": {"a": 8.921, "b": 5.126, "c": 13.959, "beta": 90.92}, "sites": [["Mg", "8f", 0.1617, 0.0063, 0.4821], ["Mg", "8f", 0.1657, 0.0009, 0.6895], ["Mo", "8f", 0.0011, 0.4944, 0.644], ["O", "4e", 0, 0.7945, 0.25], ["O", "8f", 0.0233, 0.1686, 0.082], ["O", "8f", 0.1429, 0.3561, 0.2488], ["O", "8f", 0.1661, 0.3187, 0.5863], ["O", "8f", 0.1669, 0.3619, 0.9134]], "relaxed_in": "r²SCAN+U (U = 2.7 eV on Mo)", "starting_structure": "a calculated one from the Alexandria database"}, "values": {"electronic_permittivity": 4.06, "refractive_index": 2.01, "principal_refractive_indices": [1.981, 2.009, 2.053], "birefringence": 0.073, "reflectance_below_the_gap": 0.113, "electronic_polarisability_Å3_per_formula_unit": 19.2, "electronic_permittivity_tensor": [[4.05, 0, -0.04], [0, 3.92, 0], [-0.04, 0, 4.21]], "born_charges_e": [{"site": "Mg1", "mean": 2.62, "tensor": [[2.46, 0.1, 0.02], [-0.05, 2.43, 0.09], [0.06, 0.05, 2.97]]}, {"site": "Mg2", "mean": 2.09, "tensor": [[2.45, 0, 0], [-0.04, 2.4, 0.02], [0.05, 0.07, 1.41]]}, {"site": "Mo", "mean": 5.0, "tensor": [[5.33, 0.41, 0.06], [0.27, 4.7, 0.02], [0.07, 0.06, 4.97]]}, {"site": "O1", "mean": -2.0, "tensor": [[-1.25, 0, 0.21], [0, -2.52, 0], [0.34, 0, -2.22]]}, {"site": "O2", "mean": -2.22, "tensor": [[-1.41, 0.31, -0.07], [0.31, -3.16, -0.79], [0, -1.02, -2.1]]}, {"site": "O3", "mean": -2.07, "tensor": [[-2.33, 0.61, -0.11], [0.6, -1.63, -0.01], [-0.3, 0.07, -2.24]]}, {"site": "O4", "mean": -2.22, "tensor": [[-2.65, 0.99, 0.83], [0.82, -1.93, -0.49], [0.93, -0.46, -2.07]]}, {"site": "O5", "mean": -2.2, "tensor": [[-3.22, 0.73, -0.83], [0.77, -1.55, 0.46], [-0.98, 0.63, -1.83]]}]}, "ground_state": {"method": "r²SCAN+U", "program": "dft", "energy_above_hull_meV_per_atom": 41, "magnetic_order": "ferromagnetic"}, "notes_on_the_results": {"notes": ["Where the gap without exact exchange is narrow or closed, as it is here, HSE06's electronic permittivity can be far off.", "The remaining notes are on the crystal's structure and ground state.", "A U works against bonds between atoms of Mo or W, and favours moments in their place: in our tests with r²SCAN, it removed the pairs of MoO₂'s measured structure, and took the real La₂Mo₂O₇ from 9 to 67 meV per atom above the hull. Here such atoms have moments and lie near enough to bond, so those moments, the structure and any gap may be false, and the crystal may seem more stable than it is."]}, "run_times": {"this_property": ["HSE06 single point (30 atoms, 16 k-points, spin-polarised): 3.7 min on 16 vCPUs (AMD EPYC).", "HSE06 DFPT permittivity and Born charges with their ground state (30 atoms, 16 k-points, spin-polarised): 40 min on 32 vCPUs (AMD EPYC).", "Together these used 22 vCPU-hours."]}}